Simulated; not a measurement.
{"formula": "MnIn2F8", "space_group": "C2/m", "property": "orbital make-up of the electronic states", "method": {"name": "r²SCAN+U (U = 1.7 eV on Mn), with Löwdin's projections of the states", "program": "our DFT code", "known_error": "In our tests on eleven compounds of Cr to Ni, VASP's U, which acts on other orbitals than our DFT code's, gave the d states 1 to 9 points more of the valence edge, in one made the lowest empty state another band's, and moved the d states' centre up by up to 0.4 eV and the anion's p down by up to 0.6 in the five where those were compared, while another choice of orbitals often changes a share by 10 to 60% of itself."}, "notes": ["Our DFT code projects the states on free atoms' orbitals, made orthogonal by Löwdin's method, and our own script averages over energy, so counts and shares are approximate.", "A shell's centre is the mean energy of the middle 80% of its filled states, over all its element's atoms, and its marks are the means around their 10% and 90% points. Its count includes its share of the bonds, so a formally empty shell has one too.", "What a shell has below the lowest energy that is counted, as in the 2s bands of N, O and F, is left out, so its count can be short.", "Energies are from the valence-band top, and states are counted down to −12 eV, or −17 for In 5s. A shell may have gaps between its marks, so its centre is a mean and needn't be a level. Weight in a distant band can pull a mark far out, and the centre too.", "The U lowers the filled states of the shell that it acts on and raises the empty ones, so these figures depend on its size.", "The shares of the highest filled and the lowest empty state are means over any states that are degenerate with them. Those within 0.3 eV can differ, since a flatter band nearby can outweigh that state.", "The rest of the states lies in shells that aren't named, such as most elements' outer s, or in no orbital, as between the atoms. Most metals' empty p shells aren't projected on, so their neighbours' counts and shares take in part of that weight.", "These states are calculated without spin–orbit coupling, which would split In 5p.", "The remaining notes are on the crystal's structure and ground state.", "In our tests on five chlorides and bromides, the gap in r²SCAN with a U was up to 1.5 eV too narrow. We have tested no fluoride, whose gap may be several eV too narrow.", "r²SCAN+U can choose the wrong magnetic order, or give one to a crystal that really has none."], "structure": {"cell": {"a": 8.867, "b": 6.678, "c": 5.153, "beta": 104.16}, "sites": [["Mn", "2a", 0, 0, 0], ["In", "4i", 0.3201, 0, 0.5631], ["F", "4i", 0.1661, 0, 0.7964], ["F", "4i", 0.4361, 0, 0.252], ["F", "8j", 0.1455, 0.1939, 0.2988]], "relaxed_in": "r²SCAN+U (U = 1.7 eV on Mn)", "starting_structure": "a calculated one from the Alexandria database"}, "values": {"filled_shells": {"Mn 3d": {"electrons_per_atom": 5.1, "centre_eV": -1.81, "lower_mark_eV": -5.0, "upper_mark_eV": -0.2}, "In 5s": {"electrons_per_atom": 0.4, "centre_eV": -7.08, "lower_mark_eV": -7.6, "upper_mark_eV": -5.6}, "In 5p": {"electrons_per_atom": 0.5, "centre_eV": -5.44, "lower_mark_eV": -6.2, "upper_mark_eV": -4.1}, "F 2p": {"electrons_per_atom": 5.6, "centre_eV": -4.32, "lower_mark_eV": -6.3, "upper_mark_eV": -3.2}}, "shares_within_0.3_eV_of_the_valence_band_top_percent": {"Mn 3d": 70, "F 2p": 24, "In 5s": 2, "In 5p": 1, "the rest": 4}, "shares_within_0.3_eV_of_the_conduction_band_bottom_percent": {"In 5s": 56, "F 2p": 9, "In 5p": 4, "the rest": 31}, "shares_of_the_highest_filled_state_percent": {"Mn 3d": 69, "F 2p": 26, "In 5s": 2, "the rest": 3}, "shares_of_the_lowest_empty_state_percent": {"In 5s": 58, "F 2p": 7, "the rest": 35}}, "ground_state": {"method": "r²SCAN+U", "program": "our DFT code", "energy_above_hull_meV_per_atom": 21, "magnetic_order": "antiferromagnetic"}, "run_times": {"this_property": ["Our DFT code, r²SCAN+U single point with density of states (22 atoms, 5×5×5 k-mesh, 10×10×10 k-mesh for the density of states, spin-polarised): 72 s on 16 vCPUs (AMD EPYC)."]}}